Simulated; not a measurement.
{"formula": "Y6Pd5Zn", "space_group": "Cmmm", "property": "plasma frequency and Fermi velocity", "method": {"name": "r²SCAN", "program": "The DFT code and BoltzTraP2 26.3.1", "known_error": "In our tests on 28 metals, its plasma frequencies missed the measured ones by 13% in the median and were mostly too high, most of all in the magnets Fe and FeSn, at 1.7 and 2.6 times the measured."}, "notes": ["BoltzTraP2 interpolated the bands from 6942 irreducible k-points. The sums over the Fermi surface are at 300 K, without spin–orbit coupling. The plasma frequency is Drude's, unscreened. All electrons are taken to have one mean free path λ, which isn't calculated. Correlations that make electrons heavier are left out."], "values": {"plasma_frequency_eV": 4.93, "rms_fermi_velocity_1e5_m_per_s": 5.67, "resistivity_times_mean_free_path_1e-16_ohm_m2": 12.0, "lowest_plasma_frequency_eV": 4.77, "highest_plasma_frequency_eV": 5.12, "resistivity_times_mean_free_path_along_best_axis_1e-16_ohm_m2": 11.1, "resistivity_times_mean_free_path_along_worst_axis_1e-16_ohm_m2": 12.9}, "structure": {"cell": {"a": 4.963, "b": 14.91, "c": 7.008}, "sites": [["Y", "4k", 0, 0, 0.2462], ["Y", "8n", 0, 0.332, 0.2494], ["Pd", "2b", 0.5, 0, 0], ["Pd", "4i", 0, 0.1688, 0], ["Pd", "4j", 0, 0.1614, 0.5], ["Zn", "2c", 0.5, 0, 0.5]], "relaxed_in": "r²SCAN", "starting_structure": "a calculated one from the Alexandria database"}, "ground_state": {"method": "r²SCAN", "program": "dft", "energy_above_hull_meV_per_atom": 34, "magnetic_order": "none"}, "notes_on_the_results": {"notes": ["The plasma frequency is 5.12 eV along a, 4.89 along c and 4.77 along b, with a root mean square of 4.93. On their own k-mesh, these sums have 0.63 states per eV and atom at the Fermi level.", "The resistivity times λ is 11.1 × 10⁻¹⁶ Ω m² along a, 12.0 along c and 12.9 along b, with a harmonic mean of 12.0."]}, "run_times": {"this_property": ["r²SCAN single point with band energies, 19 runs (12 atoms, 200 k-points): from 10 s (bands at 70 k-points) to 43 s (bands at 992 k-points) on 16 vCPUs (AMD EPYC), summing to 10 min.", "BoltzTraP2, band interpolation and Boltzmann transport, 5 runs (12 atoms, 8 bands): from 5 s (70 irreducible k-points) to 31 s (2,498 irreducible k-points) on 4 vCPUs, summing to 58 s.", "BoltzTraP2, band interpolation and Boltzmann transport (12 atoms, 8 bands, 6,942 irreducible k-points): 3.2 min on 32 vCPUs (AMD EPYC).", "Together these used 4.5 vCPU-hours."]}}